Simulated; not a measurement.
{"formula": "Nb3Pt", "space_group": "Pm-3n", "property": "relaxed structure and formation energy", "method": {"name": "r²SCAN", "program": "our DFT code", "known_error": "On alloys and other crystals with few anions or none in our tests, it missed measured formation enthalpies by 0.05 eV per atom and volumes by 1.5% on average."}, "notes": ["A learned potential took the relaxation's first steps, and DFT finished it. No distortion of lower symmetry was looked for, except any that an order of spins or orbitals brings, so the crystal may be unstable against one.", "The values with spin–orbit coupling rest on a further run, with no atom moved. All the others leave it out. In our tests on six compounds, our DFT code and VASP differed by 0.01 eV per atom on average in the coupling's effect on the formation energy.", "The hull is built from a list of measured and predicted phases of these elements, in the same method. Most of those were relaxed by a learned potential and then loosely by DFT, which in a few left the potential's cell as it was.", "In our tests the cohesive energies of 22 transition metals missed by 0.4 eV per atom on average, and a compound carries its elements' errors in proportion.", "The states at the Fermi level are averaged over about 0.1 eV.", "The formation energy is relative to bcc Nb and fcc Pt."], "structure": {"cell": {"a": 5.171}, "sites": [["Nb", "6c", 0.25, 0, 0.5], ["Pt", "2a", 0, 0, 0]], "relaxed_in": "r²SCAN", "before_relaxation": {"source": "a measured one from the Crystallography Open Database", "space_group": "Pm-3n", "cell": {"a": 5.156}, "sites": [["Nb", "6c", 0.25, 0, 0.5], ["Pt", "2a", 0, 0, 0]]}}, "values": {"formation_energy_eV_per_atom": -0.457, "energy_above_hull_meV_per_atom": 0, "cohesive_energy_eV_per_atom": 6.7, "band_gap_eV": 0.0, "states_at_fermi_level_per_eV_per_atom": 1.36, "unenhanced_sommerfeld_coefficient_mJ_per_K2_per_mol_of_atoms": 3.2, "density_g_per_cm3": 11.38, "volume_Å3_per_atom": 17.28, "magnetic_order": "none", "formation_energy_with_spin_orbit_eV_per_atom": -0.467, "band_gap_with_spin_orbit_eV": 0.0, "states_at_fermi_level_with_spin_orbit_per_eV_per_atom": 1.27, "dimensions_of_bonding": 3, "is_polar": false, "nearest_neighbours_Å": {"Nb–Nb": 2.59, "Nb–Pt": 2.89}, "neighbours": {"Nb": "10 Nb (2 at 2.59 and 8 at 3.17 Å) and 4 Pt at 2.89 Å", "Pt": "12 Nb at 2.89 Å [icosahedron]"}, "lowest_mixture_of_other_formulas": [{"formula": "Nb2Pt", "space_group": "P4_2/mnm", "share_of_atoms": 0.6, "formation_energy_eV_per_atom": -0.536, "structure_is_from": "the Materials Project"}, {"formula": "Nb7Pt", "space_group": "R-3m", "share_of_atoms": 0.4, "formation_energy_eV_per_atom": -0.222, "structure_is_from": "Alexandria"}], "energy_above_that_mixture_meV_per_atom": -46}, "measured": ["Measured at an unlisted temperature: a = 5.156 Å (Flükiger et al., Physics Letters A 29, 407, 1969; COD 1538015). The relaxed volume is 0.9% larger.", "Measured: band gap 0 eV (A15, a metal, no gap).", "Measured: density 11.5 g/cm³.", "Measured: volume 17.16 Å³/atom (diffraction).", "Measured: volume 16.96 Å³/atom (diffraction)."], "notes_on_the_results": {"notes": ["Learned potentials relaxed some other structures of this formula and put them higher, and DFT didn't calculate them. The nearest is in space group Cmmm, and is estimated to lie about 135 meV per atom higher.", "The relaxed crystal is itself among the listed phases, one from the Materials Project, and the Materials Project or the COD lists a sample in its space group.", "No lower state came from starting with parallel or opposed spins."]}, "run_times": {"relaxation_and_ground_state": ["Our DFT code, r²SCAN single point, 15 runs: from 2 s (8 atoms, 256 k-points, light settings) to 1.9 min (8 atoms, 256 k-points, spin-polarised, light settings) on 4 vCPUs, summing to 9.1 min.", "Our DFT code, r²SCAN single point (16 atoms, 128 k-points, spin-polarised, light settings): 21 s on 16 vCPUs (AMD EPYC).", "Our DFT code, r²SCAN relaxation (8 atoms, 7×7×7 k-mesh, 4 steps): 10 s on 4 vCPUs (AMD EPYC).", "Our DFT code, r²SCAN single point with band energies (8 atoms, 500 k-points, bands at 78 k-points): 9 s on 4 vCPUs (AMD EPYC).", "Our DFT code, r²SCAN single point with density of states (8 atoms, 128 k-points, 1,024-point k-mesh for the density of states): 9 s on 4 vCPUs (Intel Xeon).", "Our DFT code, r²SCAN+SOC single point with density of states (8 atoms, 128 k-points, 1,024-point k-mesh for the density of states): 33 s on 16 vCPUs (Intel Xeon).", "Together these used 53 vCPU-minutes."]}}